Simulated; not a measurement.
{"material": "amorphous SiO₂/largely crystalline HfO₂ with an oxide layer of 75% Tc and 25% Ge", "family": "dipole layers between amorphous silica and largely crystalline hafnia", "design": {"dopant": "Ge", "codopant": "Tc", "share": 75}, "added_cations_1e14_per_cm2": {"Ge": 1.81, "Tc": 5.44}, "method": "Learned potentials made this structure. NEP89 quenched the two films, and PET-MAD relaxed them, and then, with every mass set to 25 u, melted the middle of the stack at 5000 K, held it at 3200 K for 4.5 ps, cooled it to 1400 K in 9 ps and then to 100 K, and relaxed it. r²SCAN at 500 eV (PAW, Γ point, dipole correction) then relaxed it for up to 12 steps, towards 0.12 eV/Å. Atoms tagged 0 stayed where the potentials put them, and those tagged 2 moved as one body. The undoped stacks' and crystalline oxides' values were calculated beforehand in the DFT code, with the same PAW files. A threshold shift is the vacuum step of a blank, which is the same stack with a layer of HfO₂, less this stack's. In trials with Tc alone, no chain of bonds joined the silica to the hafnia in 8 of 11 cells. The shift of such a cell is that of two separate faces with the oxide between them, and not of a bonded gate stack.", "check_against_measurements": "This method missed its check: for six elements, differences between mean shifts were 0.32 V off, where 0.25 was allowed and predicting no change gives 0.44. That supports a large change's direction, and not its size. The other quantities are unchecked. No measured shift was compared for Ge. No measured shift was compared for Tc.", "limits": "There is no silicon channel, gate metal or fixed charge, and the layer was put at the interface by hand. The potentials have no explicit long-range electrostatics. PET-MAD's energies favour large dipoles more than r²SCAN's do, so it probably exaggerates differences between layers. The slab's free faces can set its gap. The melt's height is fixed by an assumed volume for each oxide, which the added thickness mostly repeats.", "note": "This is one small glass. Its step scatters from glass to glass by 0.6 to 1.2 V, depending on the layer, so only the mean of many is a prediction. A state's shares are as the DFT code divides it among the atoms, and another division would give other shares.", "zero_of_the_shifts": "The blank only adds HfO₂ to HfO₂, which should shift nothing, yet its vacuum step lies 0.26 ± 0.05 V from that of the stack with no layer, for an unknown cause. So the zero of these shifts is unsure by about that much, and those from the blank were mostly more negative than the measured ones.", "r2SCAN": {"vacuum_step_hafnia_less_silica_eV": -1.215, "slab_gap_eV": 1.975, "highest_filled_state_shares": {"Si": 0.0, "O": 0.95, "Hf": 0.04, "Tc": 0.01, "Ge": 0.0}, "lowest_empty_state_shares": {"Si": 0.01, "O": 0.5, "Hf": 0.0, "Tc": 0.49, "Ge": 0.0}, "threshold_shift_V": -0.807, "largest_force_left_eV_per_angstrom": 0.229, "dopants": {"Ge": {"effective_coordination_number": 3.97, "oxygen_bond_angstrom": 1.738, "share_of_its_oxygens_on_Si": 0.71, "share_of_its_oxygens_on_Hf": 0.0}, "Tc": {"effective_coordination_number": 3.84, "oxygen_bond_angstrom": 1.713, "share_of_its_oxygens_on_Si": 0.08, "share_of_its_oxygens_on_Hf": 0.38}}, "Si_O_Si_bridges": 45, "oxygens_on_one_Si": 7, "O_O_bonds": 0}, "structure_from_the_learned_potentials": {"cell_angstrom": [10.5, 10.5, 32.0], "elements": "Si O O Si O O Si O O O O O O O O O O O Si Si O Si O O O O Si Si O O Si O O Si Si O Si O Si Si O O O O Si Si O O O O O O O Si Si O O O Si Si Si O O Si O O O Si O O O Si O Hf Hf O Hf O O O Hf O O Hf O O O O O O Hf Hf Hf O O O O Hf O Hf Hf O O Hf Hf O O Hf O Hf Hf O Hf O Hf O Hf O O O O O Hf O O Hf O O O Hf O O O O O O O O O O O Hf O Hf O O O O O O Tc Tc O O Tc O O O O O Ge O Tc Tc O O O Ge O Tc O O O O O O O", "tags": "110110010111001001101111011001000100010100000111100100100011011010001010111222122112212221121211222211121221122221121111221122121121211221221112111111111111111111111111111111111", "positions_angstrom": [[4.259, 9.795, 11.65], [3.53, 6.82, 9.886], [6.627, 9.704, 5.604], [8.659, 8.931, 13.83], [7.742, 6.658, 12.241], [6.718, 4.893, 7.798], [4.509, 2.993, 8.511], [5.891, 2.915, 9.363], [7.6, 8.615, 7.895], [0.384, 0.334, 12.489], [5.262, 5.897, 11.595], [7.638, 1.7, 11.847], [5.556, 5.339, 5.46], [1.045, 4.351, 6.121], [4.195, 9.786, 10.041], [8.348, 3.036, 8.461], [1.243, 9.675, 5.735], [7.395, 4.892, 10.286], [1.134, 5.946, 11.365], [0.204, 8.68, 6.511], [4.25, 8.246, 12.09], [7.109, 0.186, 11.674], [2.936, 0.068, 12.156], [10.445, 5.691, 12.409], [4.457, 6.346, 7.58], [7.988, 9.676, 12.596], [3.905, 6.79, 11.462], [7.862, 9.688, 6.68], [9.864, 2.401, 6.424], [1.37, 4.555, 10.564], [4.021, 10.445, 8.62], [7.293, 3.114, 6.012], [2.915, 6.08, 5.487], [0.826, 3.106, 10.102], [3.371, 5.82, 8.643], [4.822, 3.277, 6.931], [7.117, 3.914, 9.041], [1.129, 9.738, 10.35], [1.555, 5.878, 6.377], [6.771, 6.195, 11.047], [3.652, 4.265, 9.06], [3.831, 10.454, 5.5], [1.917, 5.953, 7.958], [3.85, 1.557, 8.71], [6.113, 4.17, 6.459], [1.55, 0.396, 11.382], [6.719, 7.473, 10.041], [3.26, 1.928, 17.261], [5.564, 0.082, 12.173], [1.891, 1.73, 6.353], [5.171, 9.845, 7.639], [1.699, 1.845, 10.669], [8.015, 0.734, 7.169], [0.844, 2.901, 6.857], [8.966, 5.931, 13.065], [9.223, 9.119, 6.002], [2.683, 10.059, 7.785], [0.941, 3.118, 8.471], [0.242, 8.55, 9.7], [7.651, 8.69, 9.52], [2.395, 0.167, 6.298], [2.537, 6.252, 12.155], [0.781, 7.142, 10.307], [8.362, 2.306, 6.99], [9.169, 8.542, 10.07], [4.749, 7.971, 5.581], [0.517, 7.113, 6.119], [4.431, 6.442, 5.966], [7.156, 10.119, 10.148], [0.293, 8.938, 8.118], [9.864, 2.891, 10.788], [5.069, 9.499, 6.04], [9.386, 7.596, 16.721], [6.499, 2.261, 22.409], [9.107, 0.153, 20.691], [3.668, 9.066, 24.72], [4.785, 7.318, 25.009], [6.15, 0.315, 26.481], [2.781, 8.635, 21.697], [3.666, 5.571, 24.721], [4.783, 0.317, 25.006], [1.563, 9.517, 16.95], [6.886, 6.486, 16.794], [7.449, 9.06, 26.11], [3.668, 2.069, 24.719], [10.312, 5.747, 20.822], [8.918, 5.564, 24.721], [6.194, 2.061, 24.523], [8.593, 0.311, 26.532], [8.797, 3.363, 19.905], [9.184, 7.338, 21.258], [2.2, 9.065, 26.114], [3.831, 3.979, 21.112], [3.344, 3.819, 26.533], [5.838, 2.653, 20.583], [4.958, 3.773, 22.877], [8.593, 3.809, 26.531], [4.783, 3.82, 25.007], [8.598, 7.313, 26.538], [7.445, 2.06, 26.107], [3.708, 0.067, 21.135], [7.775, 0.929, 19.199], [4.757, 0.187, 18.952], [2.197, 2.067, 26.109], [4.101, 7.235, 21.064], [0.901, 3.817, 26.483], [8.92, 9.06, 24.72], [1.084, 9.242, 22.505], [7.576, 3.881, 22.523], [10.037, 7.312, 25.012], [10.033, 3.812, 25.008], [0.948, 9.056, 24.53], [7.448, 5.561, 26.11], [10.161, 0.247, 22.89], [6.558, 9.149, 22.328], [3.349, 7.319, 26.54], [0.789, 2.052, 22.354], [7.914, 8.905, 20.808], [5.214, 9.05, 20.842], [5.056, 0.338, 22.738], [6.196, 9.059, 24.526], [6.156, 7.313, 26.483], [4.846, 2.434, 18.838], [0.886, 7.676, 18.794], [6.151, 3.815, 26.481], [2.197, 5.568, 26.113], [2.197, 0.504, 22.413], [0.944, 2.061, 24.525], [10.455, 1.58, 20.674], [0.939, 5.314, 22.331], [6.196, 5.562, 24.525], [2.722, 5.841, 21.449], [0.946, 5.561, 24.527], [10.262, 3.758, 22.937], [3.523, 1.922, 20.442], [3.344, 0.318, 26.531], [8.917, 2.06, 24.717], [5.248, 5.555, 20.947], [0.906, 7.312, 26.488], [0.902, 0.317, 26.482], [7.585, 0.56, 22.072], [6.574, 5.565, 22.456], [5.134, 7.363, 22.845], [10.034, 0.311, 25.008], [7.7, 10.234, 16.637], [6.649, 8.59, 18.448], [4.708, 9.11, 16.699], [8.947, 2.151, 16.879], [6.606, 4.109, 18.487], [8.57, 5.605, 14.769], [5.039, 9.019, 18.334], [8.13, 6.995, 15.805], [1.306, 1.13, 15.166], [7.733, 7.258, 22.688], [2.179, 2.485, 16.025], [1.063, 3.52, 16.703], [3.059, 3.35, 14.897], [9.485, 7.566, 13.672], [7.733, 5.972, 20.42], [9.944, 10.16, 18.637], [8.91, 2.847, 12.258], [10.405, 9.016, 20.906], [8.07, 4.68, 19.188], [7.696, 1.188, 17.461], [9.084, 5.217, 17.958], [6.13, 1.922, 17.152], [9.523, 10.014, 14.696], [10.443, 0.84, 14.074], [4.03, 7.712, 18.977], [1.001, 9.336, 18.521], [8.334, 4.371, 12.758], [2.09, 3.554, 22.042], [9.644, 2.34, 13.8], [7.415, 8.366, 14.846], [3.893, 4.062, 19.099], [2.209, 10.08, 19.556], [0.052, 7.323, 22.871]]}, "structure_after_r2SCAN": {"cell_angstrom": [10.5, 10.5, 32.0], "elements": "Si O O Si O O Si O O O O O O O O O O O Si Si O Si O O O O Si Si O O Si O O Si Si O Si O Si Si O O O O Si Si O O O O O O O Si Si O O O Si Si Si O O Si O O O Si O O O Si O Hf Hf O Hf O O O Hf O O Hf O O O O O O Hf Hf Hf O O O O Hf O Hf Hf O O Hf Hf O O Hf O Hf Hf O Hf O Hf O Hf O O O O O Hf O O Hf O O O Hf O O O O O O O O O O O Hf O Hf O O O O O O Tc Tc O O Tc O O O O O Ge O Tc Tc O O O Ge O Tc O O O O O O O", "tags": "110110010111001001101111011001000100010100000111100100100011011010001010111222122112212221121211222211121221122221121111221122121121211221221112111111111111111111111111111111111", "positions_angstrom": [[4.243, 9.775, 11.645], [3.522, 6.814, 9.888], [6.627, 9.704, 5.604], [8.501, 9.032, 13.971], [7.705, 6.628, 12.277], [6.718, 4.893, 7.798], [4.509, 2.993, 8.511], [5.889, 2.921, 9.366], [7.6, 8.615, 7.895], [0.419, 0.294, 12.597], [5.244, 5.884, 11.595], [7.618, 1.666, 11.893], [5.556, 5.339, 5.46], [1.045, 4.351, 6.121], [4.19, 9.774, 10.035], [8.348, 3.036, 8.461], [1.243, 9.675, 5.735], [7.385, 4.906, 10.275], [1.084, 5.966, 11.39], [0.204, 8.68, 6.511], [4.207, 8.226, 12.085], [7.1, 0.154, 11.682], [2.934, 0.061, 12.148], [10.418, 5.884, 12.495], [4.457, 6.346, 7.58], [7.988, 9.642, 12.592], [3.882, 6.766, 11.464], [7.862, 9.688, 6.68], [9.864, 2.401, 6.424], [1.231, 4.543, 10.622], [4.021, 10.445, 8.62], [7.293, 3.114, 6.012], [2.915, 6.08, 5.487], [0.787, 3.08, 10.101], [3.371, 5.82, 8.643], [4.822, 3.277, 6.931], [7.117, 3.914, 9.041], [1.064, 9.76, 10.384], [1.555, 5.878, 6.377], [6.753, 6.191, 11.054], [3.652, 4.265, 9.06], [3.831, 10.454, 5.5], [1.917, 5.953, 7.958], [3.85, 1.557, 8.71], [6.113, 4.17, 6.459], [1.526, 0.395, 11.427], [6.705, 7.48, 10.063], [2.807, 1.459, 17.791], [5.56, 0.034, 12.176], [1.891, 1.73, 6.353], [5.171, 9.845, 7.639], [1.675, 1.846, 10.71], [8.015, 0.734, 7.169], [0.844, 2.901, 6.857], [8.903, 5.864, 13.098], [9.223, 9.119, 6.002], [2.683, 10.059, 7.785], [0.941, 3.118, 8.471], [0.229, 8.553, 9.702], [7.643, 8.683, 9.519], [2.395, 0.167, 6.298], [2.518, 6.208, 12.148], [0.79, 7.15, 10.304], [8.362, 2.306, 6.99], [9.157, 8.504, 10.061], [4.749, 7.971, 5.581], [0.517, 7.113, 6.119], [4.431, 6.442, 5.966], [7.167, 10.119, 10.146], [0.293, 8.938, 8.118], [9.817, 2.774, 10.736], [5.069, 9.499, 6.04], [8.981, 7.298, 16.897], [5.681, 1.701, 23.188], [8.278, -0.445, 21.571], [2.845, 8.473, 25.515], [3.963, 6.725, 25.804], [5.328, -0.278, 27.276], [1.943, 8.034, 22.494], [2.844, 4.978, 25.516], [3.96, -0.276, 25.801], [0.752, 9.479, 17.65], [6.512, 6.378, 16.335], [6.626, 8.467, 26.905], [2.845, 1.476, 25.514], [9.525, 5.211, 21.585], [8.096, 4.971, 25.516], [5.372, 1.468, 25.318], [7.77, -0.282, 27.327], [8.027, 2.969, 20.122], [8.352, 6.75, 22.066], [1.378, 8.472, 26.909], [3.005, 3.401, 21.856], [2.521, 3.226, 27.328], [5.23, 2.162, 21.3], [4.121, 3.157, 23.634], [7.77, 3.216, 27.326], [3.96, 3.226, 25.802], [7.775, 6.72, 27.333], [6.623, 1.467, 26.902], [2.896, -0.532, 22.0], [7.003, 0.297, 20.062], [4.081, -0.427, 19.569], [1.375, 1.474, 26.904], [3.268, 6.66, 21.84], [0.079, 3.224, 27.278], [8.097, 8.467, 25.515], [0.246, 8.631, 23.292], [6.759, 3.297, 23.376], [9.214, 6.719, 25.807], [9.21, 3.219, 25.802], [0.126, 8.462, 25.325], [6.625, 4.968, 26.905], [9.324, -0.363, 23.666], [5.72, 8.55, 23.136], [2.527, 6.726, 27.335], [-0.07, 1.484, 23.141], [7.077, 8.311, 21.626], [4.386, 8.481, 21.636], [4.218, -0.272, 23.576], [5.374, 8.466, 25.321], [5.333, 6.72, 27.278], [4.206, 1.837, 19.627], [0.212, 7.333, 19.239], [5.329, 3.222, 27.276], [1.375, 4.974, 26.908], [1.335, -0.083, 23.171], [0.122, 1.468, 25.32], [9.459, 1.118, 21.515], [0.116, 4.727, 23.091], [5.373, 4.969, 25.32], [1.912, 5.245, 22.249], [0.123, 4.968, 25.322], [9.452, 3.193, 23.737], [2.942, 1.292, 21.282], [2.521, -0.275, 27.326], [8.095, 1.467, 25.512], [4.416, 4.983, 21.713], [0.084, 6.719, 27.283], [0.079, -0.276, 27.277], [6.731, -0.043, 22.921], [5.744, 4.977, 23.239], [4.301, 6.768, 23.628], [9.211, -0.282, 25.803], [7.076, 9.622, 17.457], [5.832, 7.83, 19.163], [3.891, 8.39, 17.403], [8.435, 1.458, 17.758], [5.637, 3.818, 19.124], [8.522, 5.5, 14.74], [4.258, 8.378, 19.03], [7.926, 6.95, 15.663], [1.22, 1.066, 15.336], [6.903, 6.661, 23.51], [1.871, 2.251, 16.58], [0.617, 3.083, 17.29], [2.833, 3.346, 15.775], [9.225, 7.577, 13.957], [6.901, 5.35, 21.278], [9.156, 9.694, 19.457], [8.926, 2.777, 12.243], [9.598, 8.406, 21.673], [7.135, 4.337, 19.779], [7.137, 0.556, 18.322], [7.95, 5.258, 18.639], [5.645, 1.426, 18.015], [9.372, 10.134, 14.788], [10.426, 0.847, 14.153], [3.176, 7.173, 19.766], [0.252, 9.011, 19.187], [8.386, 4.331, 12.655], [1.216, 2.939, 22.669], [9.712, 2.374, 13.783], [7.266, 8.558, 14.984], [3.089, 3.373, 19.86], [1.435, 9.616, 20.33], [-0.788, 6.73, 23.671]]}, "run_times": ["melt and quench of 2 cells with the learned potential PET-MAD, 64 runs (177 atoms): 2,318 to 9,558 s each on 4 vCPUs (AMD EPYC, Intel Xeon).", "r²SCAN relaxation, 124 runs (177 atoms): 171 to 2,116 s each on 16 vCPUs (AMD EPYC, Intel Xeon).", "HSE06 single point, 3 runs (177 atoms): 938 to 993 s each on 16 vCPUs (AMD EPYC)."]}